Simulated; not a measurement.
{"formula": "LuBi3O6", "space_group": "R-3", "property": "point defect", "of": {"defect": "Mg on Lu's site", "site": ["Lu", "3a", 0, 0, 0]}, "method": {"name": "DD-RSH-CAM supercell at one k-point, with the atoms held where r²SCAN left them after a search in PBEsol, and corrected for its size", "program": "VASP 6.6.1, with our DFT code for the band gap and the permittivities, and pydefect 0.10.1 for the correction", "known_error": "Four deep acceptors' levels were 0.4 to 1.2 eV deeper than measured."}, "notes": ["This Mg has no valence electron left to give once the defect's charge is −1, so at +1 the further holes are on the host's atoms. Only the nearest neighbours are listed, so longer bonds may be left out.", "In our tests on nine oxides of Zn, Cd or main-group metals, DD-RSH-CAM's gap was always wider than the measured one, by 0.7 eV on average. So this gap may be too wide, and levels may lie nearer one edge or both than is given.", "The remaining notes are on the crystal's structure and ground state.", "With spin–orbit coupling a gap in r²SCAN is usually too narrow, so it needn't be nearer the real one than the gap without."], "caution": "Some of these results are doubtful; see the notes after them.", "structure": {"cell": {"a": 10.336, "c": 10.951}, "sites": [["Lu", "3a", 0, 0, 0], ["Lu", "3b", 0, 0, 0.5], ["Bi", "18f", 0.0494, 0.257, 0.2058], ["O", "18f", 0.021, 0.1737, 0.869], ["O", "18f", 0.0526, 0.202, 0.3921]], "relaxed_in": "r²SCAN", "starting_structure": "a calculated one from the Materials Project"}, "values": {"host_band_gap_eV": 4.1, "stable_charges": null, "transition_levels": [{"charges": "+1/-1", "above_valence_band_eV": null, "below_conduction_band_eV": null}]}, "ground_state": {"method": "r²SCAN", "program": "our DFT code", "energy_above_hull_meV_per_atom": 67, "magnetic_order": "none"}, "notes_on_the_results": {"notes": ["Charges from +1 to −1 were calculated, in a supercell of 60 atoms whose images lie 10.3 Å apart. There, at one mean-value k-point, away from Γ, VASP relaxed ten defect structures with PBEsol, and then, with r²SCAN, the best at each charge that the defect held. A relaxation stops, often at its first step in the second functional, once it is predicted to gain under 4 meV more in the first or 8 meV in the second, and that gain is counted. One that runs out of steps may have up to 50 meV left. The size correction (after Kumagai and Oba) uses a static permittivity of 19 to 41 by axis. Of two sites it is on the one that is lowest at a charge of −1, by 0.84 eV in PBEsol. Its other charges were started only there, and on another site its levels may differ.", "VASP then ran DD-RSH-CAM on two of the defect's structures and on the perfect cell, with the atoms held. Those are the states that were stable in r²SCAN or might become so, and the hybrid hasn't tested any other charge. The valence-band top is the perfect cell's highest level, moved by r²SCAN's step from its k-point to the true top, and the gap of 4.1 eV is DD-RSH-CAM's by our DFT code. These values leave out spin–orbit coupling, which narrows the ground state's gap by 0.25 eV. DD-RSH-CAM's share of exact exchange falls from 100% at short range to 19% at long range, which is the inverse of the crystal's electronic permittivity, and is half way between at 0.4 Å.", "As the Fermi level rises through the gap, the defect's charge seems to go from +1 to −1. (+1/−1) isn't settled: at a charge of 0, the search for a trapped hole found only one that has at most a quarter of its orbital on any one atom, and whose depth this method can't give. Such a carrier can still be a small polaron that one atom shares with its neighbours. By r²SCAN or r²SCAN+rVV10, with the self-interaction taken out, most that we examined had over two thirds of their orbital on seven atoms. Whatever that state's energy, the charges +1 and −1 cross 0.91 eV above the valence-band top and 3.19 eV below the conduction-band bottom, so the acceptor level is at least that deep. The charge of +1 may not be stable at all, since the state at a charge of 0 may lie lower.", "Counting from the valence-band top, the study from r²SCAN's energies, in HSE06's gap of 3.5 eV, has (+1/−1) unsettled at 0.23 eV.", "At a charge of −1, it has 6 O at 2.14 Å, where Lu had 6 O at 2.22 Å. At a charge of +1, it has 6 O at 2.02 to 2.30 Å, where Lu had 6 O at 2.22 Å, and lies 0.3 Å off the site, and 2 O atoms have moved 0.7 to 0.8 Å off their sites, and two O have formed a bond of 1.53 Å.", "At a charge of +1, DD-RSH-CAM leaves a force of 1.0 eV/Å, net of any in the perfect cell, on an atom, so that state might gain up to some tenths of an eV by relaxing.", "The remaining notes are on the crystal's structure and ground state.", "Without spin–orbit coupling, a wide gap in r²SCAN of an oxide of Bi is typically within about 10% of the measured edge of absorption."]}, "run_times": {"this_property": ["Our DFT code, r²SCAN DFPT permittivity and Born charges with their ground state (20 atoms, 54 k-points, further k-points of its own for the field's response): 89 s on 4 vCPUs (Intel Xeon Platinum 8175M).", "Our DFT code, RPA@r²SCAN dielectric matrix at one q-point with its ground state (20 atoms, 4 k-points, 1,409 empty bands, 150 eV screening cutoff): 57 s on 16 vCPUs (Intel Xeon).", "Our DFT code, DD-RSH-CAM single point (20 atoms, 54 k-points): 86 s on 16 vCPUs (AMD EPYC).", "Our DFT code, DD-RSH-CAM's screened stand-in single point with band energies (20 atoms, 54 k-points, bands at 1 k-point): 2.6 min on 16 vCPUs (AMD EPYC).", "Our DFT code, r²SCAN single point (20 atoms, 54 k-points): 15 s on 4 vCPUs (AMD EPYC).", "Our DFT code, HSE06 single point with band energies (20 atoms, 54 k-points, bands at 1 k-point): 2.3 min on 16 vCPUs (AMD EPYC).", "Our DFT code, r²SCAN single point with band energies (20 atoms, 54 k-points, bands at 4 k-points): 6 s on 4 vCPUs (AMD EPYC 9R45).", "Our DFT code, r²SCAN DFPT Γ-point phonons, permittivity and Born charges with their ground state (20 atoms, 54 k-points, further k-points of its own for the field's response): 3.7 min on 4 vCPUs (Intel Xeon 6975P-C).", "pydefect, finite-size charge corrections, 17 runs: 2 to 3 s each on 4 vCPUs, summing to 39 s.", "Its runs, timed or not, include those on the perfect crystal, and the semilocal search for the defect's structures."]}}